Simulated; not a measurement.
{"formula": "CaCuAu3", "space_group": "I4mm", "property": "plasma frequency and Fermi velocity", "method": {"name": "r²SCAN", "program": "The DFT code and BoltzTraP2 26.3.1", "known_error": "In our tests on 28 metals, its plasma frequencies missed the measured ones by 13% in the median and were mostly too high, most of all in the magnets Fe and FeSn, at 1.7 and 2.6 times the measured."}, "notes": ["BoltzTraP2 interpolated the bands from 525 irreducible k-points. The sums over the Fermi surface are at 300 K, without spin–orbit coupling. The plasma frequency is Drude's, unscreened. All electrons are taken to have one mean free path λ, which isn't calculated. Correlations that make electrons heavier are left out."], "structure": {"cell": {"a": 4.088, "c": 11.903}, "sites": [["Ca", "2a", 0, 0, 0], ["Cu", "2a", 0, 0, 0.4013], ["Au", "2a", 0, 0, 0.6063], ["Au", "4b", 0, 0.5, 0.2716]], "relaxed_in": "r²SCAN", "starting_structure": "a calculated one from the Alexandria database"}, "values": {"plasma_frequency_eV": 4.75, "rms_fermi_velocity_1e5_m_per_s": 6.42, "resistivity_times_mean_free_path_1e-16_ohm_m2": 16.7, "lowest_plasma_frequency_eV": 4.45, "highest_plasma_frequency_eV": 4.9, "resistivity_times_mean_free_path_along_best_axis_1e-16_ohm_m2": 16.5, "resistivity_times_mean_free_path_along_worst_axis_1e-16_ohm_m2": 16.8}, "ground_state": {"method": "r²SCAN", "program": "dft", "energy_above_hull_meV_per_atom": 91, "magnetic_order": "none"}, "notes_on_the_results": {"notes": ["The plasma frequency is 4.90 eV in the ab plane and 4.45 along c, with a root mean square of 4.75. On their own k-mesh, these sums have 0.42 states per eV and atom at the Fermi level.", "The resistivity times λ is 16.8 × 10⁻¹⁶ Ω m² in the ab plane and 16.5 along c, with a harmonic mean of 16.7."]}, "run_times": {"this_property": ["r²SCAN single point with band energies, 4 runs (5 atoms, 512 k-points): from 21 s (bands at 87 k-points) to 86 s (bands at 320 k-points) on 4 vCPUs (Intel Xeon), summing to 3.0 min.", "r²SCAN single point with band energies (5 atoms, 512 k-points, bands at 525 k-points): 27 s on 16 vCPUs (Intel Xeon).", "BoltzTraP2, band interpolation and Boltzmann transport, 3 runs (5 atoms, 5 bands): from 10 s (87 irreducible k-points) to 15 s (525 irreducible k-points) on 4 vCPUs (AMD EPYC), summing to 35 s.", "Together these used 22 vCPU-minutes."]}}